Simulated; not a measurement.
{"formula": "Rh4Pb5", "space_group": "Fmmm", "property": "optical response and colour of a metal", "method": {"name": "r²SCAN", "program": "dft", "known_error": "In our tests on 21 metals, its reflectance near 633 nm missed the measured one by 4 percentage points in the median, but by 19 to 28 in copper, TiN and AuAl₂, and in an earlier test by 38 in VN."}, "notes": ["The spectrum is that of independent particles, without local fields or spin–orbit coupling. The free electrons' damping isn't calculated, but taken as 0.1 eV. The transitions between bands are smeared by 0.1 eV, and their lifetimes, which would smooth peaks and dips, are left out.", "A reflectance is a flat surface's at normal incidence, and the colour is that of its mirror reflection in daylight. They and ε are means over polarisations. The film is free-standing and has that mean ε, and the sunlight is AM1.5G. The sphere is far smaller than the wavelength, and a value for a range is a mean over photon energy.", "The lowest plasmon is taken as the first energy at which ε₁ rises through zero with an ε₂ under 2, or under 5 if that zero is sharp. The strongest peak of energy loss can lie far higher. Over 8 eV ε₁ often grazes zero, so the plasmon can be many eV wide, and another zero could have counted. Its energy hasn't been tested against measurement."], "caution": "The crystal's structure or ground state is in some doubt; see the notes after the results.", "values": {"unscreened_plasma_energy_of_free_electrons_eV": 2.95, "least_unscreened_plasma_energy_over_polarisations_eV": 2.4, "polarisation_of_plasmon_and_onset": "along c", "lowest_plasmon_eV": 13.08, "interband_onset_eV": null, "reflectance_percent": {"450 nm": 51, "550 nm": 56, "633 nm": 61, "650 nm": 62}, "permittivity_at_633_nm": {"ε1": -4.5, "ε2": 22}, "interband_ε2": {"0.5 eV": 72, "0.75 eV": 50, "1 eV": 38, "1.25 eV": 41, "1.5 eV": 36, "2 eV": 21, "3 eV": 17, "5 eV": 8.8}, "plasmonic_quality_−ε1/ε2_at_633_nm": 0.21, "colour_CIELAB": {"L*": 80, "a*": 2, "b*": 5, "C*": 5}, "sunlight_absorbed_by_an_opaque_piece_percent": 39, "daylight_through_a_10_nm_film_percent": 23, "width_of_hyperbolic_range_eV": 0.0, "absorption_of_a_small_sphere_in_water_um2_per_um3": {"400 to 700 nm": 14, "700 to 1350 nm": 3.1}, "mean_interband_ε2_from_800_to_2500_nm": 45}, "structure": {"cell": {"a": 5.775, "b": 9.895, "c": 26.708}, "sites": [["Rh", "8f", 0.25, 0.25, 0.25], ["Rh", "8i", 0, 0, 0.0844], ["Rh", "16j", 0.25, 0.25, 0.0814], ["Pb", "8h", 0, 0.1634, 0], ["Pb", "8i", 0, 0, 0.2855], ["Pb", "8i", 0, 0, 0.4117], ["Pb", "16m", 0, 0.1682, 0.1659]], "relaxed_in": "r²SCAN", "starting_structure": "a measured one from the Crystallography Open Database"}, "ground_state": {"method": "r²SCAN", "program": "dft", "energy_above_hull_meV_per_atom": 10, "magnetic_order": "none"}, "notes_on_the_results": {"notes": ["The free electrons' plasma energy is 2.95 eV (2.5 along a, 2.4 along b and 3.8 along c). The plasmon is given for light polarised along c, where the crystal conducts best. With the transitions between bands, the lowest plasmon lies at 13.08 eV, where that polarisation's ε₁ rises through zero and ε₂, with the free electrons' part, is 1.3.", "For light polarised along c, the ε₂ of the transitions between bands is already over 1 at 0.3 eV, the lowest energy that is looked at, so no onset is given. A clear window, in which it stays under 1 just above the plasmon, is looked for only where the plasmon lies under 5 eV.", "At 633 nm, by axis, ε is 1.9 + 22i along a, −2.2 + 26i along b and −13 + 18i along c. Depending on the polarisation, it reflects 54% along a, 59% along b and 69% along c, a contrast of 15 points.", "The absorption of a small sphere of it in water has no strong, clear peak between 0.5 and 5 eV, but rises to 61 μm² per μm³ by 5 eV. The sphere's plasmon needs ε₁ near −3.5 and a small ε₂.", "From 0.39 eV to 3.36 eV, ε₁ is negative for one polarisation and positive for another. But to count as hyperbolic it has to be larger in size than ε₂ in both, and no such range is 0.05 eV wide. Within that stretch it comes nearest at 1.22 eV, where ε is 27 + 35i along a, 23 + 41i along b and −36 + 48i along c.", "The remaining notes are on the crystal's structure and ground state.", "Learned potentials relaxed some other structures of this formula and put them higher, and DFT didn't calculate them, so one may still be lower."]}, "run_times": {"this_property": ["r²SCAN single point with independent-particle optics (18 atoms, 189 k-points, 287 bands, k·p interpolation between the k-points): 2.2 min on 16 vCPUs (AMD EPYC)."]}}